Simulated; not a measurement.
{"formula": "VCr5Rh6", "space_group": "Immm", "property": "relaxed structure and formation energy", "method": {"name": "r²SCAN", "program": "dft", "known_error": "On magnetic metals in our tests, it missed measured formation enthalpies by 0.08 eV per atom and volumes by 2% on average. Its competing phases and elements may have used any of our builds. Put on one zero, their energies agreed within 0.13 meV per atom in nine of ten, but about one magnetic run in fifty ended in another state."}, "notes": ["A learned potential took the relaxation's first steps, and DFT finished it. No distortion of lower symmetry was looked for, except any that an order of spins or orbitals brings, so the crystal may be unstable against one.", "The hull is built from a list of measured and predicted phases of these elements, in the same method. Most of those were relaxed by a learned potential and then loosely by DFT, which in a few left the potential's cell as it was.", "In our tests the cohesive energies of 22 transition metals missed by 0.4 eV per atom on average, and a compound carries its elements' errors in proportion.", "The states at the Fermi level are averaged over about 0.1 eV.", "A label such as Cr1 counts that element's sites, in the structure's order.", "The formation energy is relative to bcc V, antiferromagnetic bcc Cr and fcc Rh.", "Our list of phases has no other structure of this formula, so none was compared.", "r²SCAN puts the magnetic metals Cr, Fe and Co too low in energy beside many of their compounds, so one that has been made can seem unstable, most of all where that element is among its competing phases. In our tests, the formation energies of CoSb, Co₂P, Zr₂Co, HfCo₂, FeGe, FeSi and Cr₃Si lay about 0.1 to 0.2 eV per atom above measured ones, but those of Pt's alloys with Cr or Fe (CrPt₃, FePt, FePt₃ and Fe₃Pt) lay about as far below.", "r²SCAN can give a metal moments that are too large, or that the real one lacks, and can choose the wrong order.", "r²SCAN's large moments on Cr made several metals' volumes over 5% too large in our tests."], "values": {"formation_energy_eV_per_atom": -0.201, "energy_above_hull_meV_per_atom": 15, "cohesive_energy_eV_per_atom": 4.76, "band_gap_eV": 0.0, "states_at_fermi_level_per_eV_per_atom": 0.91, "unenhanced_sommerfeld_coefficient_mJ_per_K2_per_mol_of_atoms": 2.15, "density_g_per_cm3": 9.44, "volume_Å3_per_atom": 13.61, "magnetic_order": "antiferromagnetic", "kind_of_order_is_decided_in_this_method": true, "net_moment_μB_per_formula_unit": 0.0, "dimensions_of_bonding": 3, "is_polar": false, "nearest_neighbours_Å": {"V–Rh": 2.54, "Cr–Rh": 2.59, "Cr–Cr": 2.67}, "neighbours": {"V": "8 Rh (4 at 2.54 and 4 at 2.57 Å) and 4 Cr at 2.88 Å [cuboctahedron]", "Cr1": "4 Cr at 2.67 Å and 8 Rh (4 at 2.69 and 4 at 2.78 Å) [cuboctahedron]", "Cr2": "4 Cr (2 at 2.67 and 2 at 2.72 Å) and 8 Rh (4 at 2.68 and 4 at 2.72 Å) [cuboctahedron]", "Cr3": "8 Rh (2 at 2.59, 4 at 2.60 and 2 at 2.66 Å), 2 Cr at 2.72 Å and 2 V at 2.88 Å [cuboctahedron]", "Rh1": "2 V at 2.54 Å, 6 Cr (2 at 2.66, 2 at 2.68 and 2 at 2.78 Å) and 4 Rh at 2.75 Å [cuboctahedron]", "Rh2": "1 V at 2.57 Å, 7 Cr at 2.59 to 2.72 Å and 4 Rh (2 at 2.75 and 2 at 2.77 Å) [cuboctahedron]"}, "shortest_distances_of_other_pairs_Å": {"V–V": 3.92}, "lowest_mixture_of_other_formulas": [{"formula": "CrRh", "space_group": "P4/mmm", "share_of_atoms": 0.5, "formation_energy_eV_per_atom": -0.15, "structure_is_by_analogy": true}, {"formula": "VRh3", "space_group": "P6_3/mmc", "share_of_atoms": 0.333, "formation_energy_eV_per_atom": -0.424, "structure_is_from": "the Materials Project"}, {"formula": "Cr", "share_of_atoms": 0.167}], "energy_above_that_mixture_meV_per_atom": 15}, "structure": {"cell": {"a": 3.918, "b": 7.174, "c": 11.622}, "sites": [["V", "2a", 0, 0, 0], ["Cr", "2d", 0.5, 0, 0.5], ["Cr", "4i", 0, 0, 0.3437], ["Cr", "4j", 0.5, 0, 0.1815], ["Rh", "4h", 0, 0.2743, 0.5], ["Rh", "8l", 0, 0.2377, 0.166]], "relaxed_in": "r²SCAN", "before_relaxation": {"source": "a calculated one from the Alexandria database", "space_group": "Immm", "cell": {"a": 3.817, "b": 7.333, "c": 11.525}, "sites": [["V", "2a", 0, 0, 0], ["Cr", "2d", 0.5, 0, 0.5], ["Cr", "4i", 0, 0, 0.3373], ["Cr", "4j", 0.5, 0, 0.1799], ["Rh", "4h", 0, 0.2626, 0.5], ["Rh", "8l", 0, 0.2439, 0.1668]]}}, "notes_on_the_results": {"notes": ["The VRh₃ in the mixture lies 9 meV per atom below a measured form, which is in space group Pm-3m (COD 1523066)."]}, "run_times": {"relaxation_and_ground_state": ["The learned potential PET-OMat, first guess at the structure, which DFT may not use (12 atoms): 7 s on 4 vCPUs (Intel Xeon).", "r²SCAN single point (12 atoms, 72 k-points, spin-polarised): 6.2 min on 4 vCPUs (Intel Xeon).", "r²SCAN relaxation, 8 runs: from 11 s (12 atoms, 288 k-points, 4 steps) to 3.1 min (24 atoms, 270 k-points, spin-polarised, 5 steps) on 16 vCPUs, summing to 8.4 min.", "r²SCAN single point, 28 runs (12 atoms, light settings): from 20 s (189 k-points, spin-polarised) to 1.9 min (225 k-points, spin-polarised) on 4 vCPUs (Intel Xeon), summing to 23 min.", "r²SCAN single point, 28 runs (spin-polarised): from 13 s (12 atoms, 288 k-points, light settings) to 1.7 min (24 atoms, 120 k-points, light settings) on 16 vCPUs, summing to 19 min.", "r²SCAN single point with band energies (24 atoms, 270 k-points, bands at 150 k-points, spin-polarised): 80 s on 16 vCPUs (AMD EPYC).", "Together these used 9.8 vCPU-hours."]}}